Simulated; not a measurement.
{"material": "amorphous ZrO₂ on GaN", "family": "amorphous insulators on GaN and silicon carbide", "design": {"channel": "GaN", "host": "Zr", "guest": null, "share": 0.3, "nitrogen": 0}, "what": "one periodic stack of amorphous ZrO₂ and GaN(0001), with two interfaces", "formula": "Ga120Zr35H18N120O79", "method": "Quenched from the melt with the learned potential PET-MAD, and partly relaxed in r²SCAN with the channel's inner planes held. The barriers use this stack's line-up, HSE06 edges for the channel, and dielectric-dependent PBE0 edges for the vibrating glass. The channel is two mirrored halves, whose backs are capped with hydrogen and face each other across a gap.", "check_against_measurements": {"summary": "Barriers for holes were compared with 18 photoemission values from three groups, mostly of simple oxides on GaN. A change of insulator within one group's values was 0.63 eV off, against 1.03 eV for predicting no change, but among the metal oxides alone it was hardly better than predicting no change. Barriers for electrons failed the same check (1.6 eV off, no better than no change), and oxynitrides, the interface's own dipole and the other properties are unchecked.", "properties": {"barrier for holes": {"bar": "missed, with an error in a change of 0.63 eV, where 0.5 was allowed and predicting no change gives 1.03", "least_change_taken_as_resolved": "0.65 eV"}}, "failed": {"barrier for electrons": "an error in a change of 1.63 eV, against a bar of 0.50 and 1.60 for predicting no change"}}, "known_limit": "Against 12 measured cases on GaN and SiC, ten of this method's conduction edges were within about 0.8 eV, as often high as low. MgO's was about 3 eV too low, and that of an oxide of Al and Ti 1.5 eV too high. So a change in the barrier for electrons between insulators was no better than predicting none.", "caveats": ["By our own rule, a cell is partly crystallised if its cations' strongest Bragg peak is over half a perfect crystal's. Glassy ones have 0.15 to 0.4 of it, and some lie between.", "The hybrid's gaps of these glasses can miss those of real films by about 2 eV either way. Silica's is 9.9 eV against a measured 8.9 (Afanas'ev and Stesmans, 2000), and MgO's barriers on GaN are 2.3 eV for holes and 0.1 for electrons, against a measured 1.2 and 2.8 (Supardan and colleagues, 2019)."], "against_photoemission": "In this design's mean, the insulator's conduction edge over the channel's valence edge is 0.40 eV below one group's measured value, and the barrier for holes is 0.75 eV above one group's measured value.", "quench_ps": 13.8, "partly_crystallised": false, "strongest_bragg_peak_of_the_cations": 0.332, "barriers_ev": {"electrons": 1.144, "holes": 1.15}, "r2scan_gap_at_one_k_point_ev": 2.397, "largest_force_left_ev_angstrom": 0.081, "structure_from_learned_potential": {"lattice_angstrom": [[9.567, 5.524, 0.0], [-9.567, 5.524, 0.0], [0.0, 0.0, 44.558]], "sites_fractional": [["Ga", 0.9998, 0.502, 0.6286], ["Ga", 0.1616, 0.834, 0.6309], ["Ga", 0.9962, 0.0028, 0.628], ["Ga", 0.1653, 0.3364, 0.6314], ["Ga", 0.3341, 0.6668, 0.6318], ["Ga", 0.3301, 0.1655, 0.6287], ["Ga", 0.4957, 0.4985, 0.6306], ["Ga", 0.6652, 0.8352, 0.6307], ["Ga", 0.5022, 0.0027, 0.6317], ["Ga", 0.6679, 0.3365, 0.6291], ["Ga", 0.8312, 0.6709, 0.628], ["Ga", 0.8305, 0.168, 0.6278], ["N", 0.1682, 0.6702, 0.6165], ["N", 0.3321, 0.9982, 0.6167], ["N", 0.1663, 0.1711, 0.6154], ["N", 0.3312, 0.4998, 0.6157], ["N", 0.4988, 0.8342, 0.6164], ["N", 0.4974, 0.333, 0.6153], ["N", 0.6612, 0.6666, 0.616], ["N", 0.8289, 0.0, 0.6146], ["N", 0.6646, 0.1691, 0.6147], ["N", 0.8337, 0.504, 0.6149], ["N", 0.9989, 0.8365, 0.6143], ["N", 0.9995, 0.3349, 0.6152], ["Ga", 0.1678, 0.6675, 0.5721], ["Ga", 0.3334, 0.9992, 0.5721], ["Ga", 0.1669, 0.168, 0.5716], ["Ga", 0.3329, 0.4997, 0.572], ["Ga", 0.4997, 0.8333, 0.5723], ["Ga", 0.4997, 0.3335, 0.5716], ["Ga", 0.6652, 0.6666, 0.5717], ["Ga", 0.8323, 0.9994, 0.5711], ["Ga", 0.6659, 0.1667, 0.5713], ["Ga", 0.8334, 0.5004, 0.5712], ["Ga", 0.0004, 0.8337, 0.5711], ["Ga", 0.0006, 0.3335, 0.5714], ["N", 0.0, 0.5, 0.557], ["N", 0.1667, 0.8333, 0.557], ["N", 0.0, 0.0, 0.557], ["N", 0.1667, 0.3333, 0.557], ["N", 0.3333, 0.6667, 0.557], ["N", 0.3333, 0.1667, 0.557], ["N", 0.5, 0.5, 0.557], ["N", 0.6667, 0.8333, 0.557], ["N", 0.5, 0.0, 0.557], ["N", 0.6667, 0.3333, 0.557], ["N", 0.8333, 0.6667, 0.557], ["N", 0.8333, 0.1667, 0.557], ["Ga", 0.0, 0.5, 0.5131], ["Ga", 0.1667, 0.8333, 0.5131], ["Ga", 0.0, 0.0, 0.5131], ["Ga", 0.1667, 0.3333, 0.5131], ["Ga", 0.3333, 0.6667, 0.5131], ["Ga", 0.3333, 0.1667, 0.5131], ["Ga", 0.5, 0.5, 0.5131], ["Ga", 0.6667, 0.8333, 0.5131], ["Ga", 0.5, 0.0, 0.5131], ["Ga", 0.6667, 0.3333, 0.5131], ["Ga", 0.8333, 0.6667, 0.5131], ["Ga", 0.8333, 0.1667, 0.5131], ["N", 0.1667, 0.6667, 0.4987], ["N", 0.3333, 1.0, 0.4987], ["N", 0.1667, 0.1667, 0.4987], ["N", 0.3333, 0.5, 0.4987], ["N", 0.5, 0.8333, 0.4987], ["N", 0.5, 0.3333, 0.4987], ["N", 0.6667, 0.6667, 0.4987], ["N", 0.8333, 1.0, 0.4987], ["N", 0.6667, 0.1667, 0.4987], ["N", 0.8333, 0.5, 0.4987], ["N", 0.0, 0.8333, 0.4987], ["N", 1.0, 0.3333, 0.4987], ["Ga", 0.1667, 0.6667, 0.4548], ["Ga", 0.3333, 1.0, 0.4548], ["Ga", 0.1667, 0.1667, 0.4548], ["Ga", 0.3333, 0.5, 0.4548], ["Ga", 0.5, 0.8333, 0.4548], ["Ga", 0.5, 0.3333, 0.4548], ["Ga", 0.6667, 0.6667, 0.4548], ["Ga", 0.8333, 1.0, 0.4548], ["Ga", 0.6667, 0.1667, 0.4548], ["Ga", 0.8333, 0.5, 0.4548], ["Ga", 0.0, 0.8333, 0.4548], ["Ga", 1.0, 0.3333, 0.4548], ["N", 0.0, 0.5, 0.4405], ["N", 0.1667, 0.8333, 0.4405], ["N", 0.0, 0.0, 0.4405], ["N", 0.1667, 0.3333, 0.4405], ["N", 0.3333, 0.6667, 0.4405], ["N", 0.3333, 0.1667, 0.4405], ["N", 0.5, 0.5, 0.4405], ["N", 0.6667, 0.8333, 0.4405], ["N", 0.5, 0.0, 0.4405], ["N", 0.6667, 0.3333, 0.4405], ["N", 0.8333, 0.6667, 0.4405], ["N", 0.8333, 0.1667, 0.4405], ["Ga", 0.0, 0.5, 0.3965], ["Ga", 0.1667, 0.8333, 0.3965], ["Ga", 0.0, 0.0, 0.3965], ["Ga", 0.1667, 0.3333, 0.3965], ["Ga", 0.3333, 0.6667, 0.3965], ["Ga", 0.3333, 0.1667, 0.3965], ["Ga", 0.5, 0.5, 0.3965], ["Ga", 0.6667, 0.8333, 0.3965], ["Ga", 0.5, 0.0, 0.3965], ["Ga", 0.6667, 0.3333, 0.3965], ["Ga", 0.8333, 0.6667, 0.3965], ["Ga", 0.8333, 0.1667, 0.3965], ["N", 0.1667, 0.6667, 0.3822], ["N", 0.3333, 1.0, 0.3822], ["N", 0.1667, 0.1667, 0.3822], ["N", 0.3333, 0.5, 0.3822], ["N", 0.5, 0.8333, 0.3822], ["N", 0.5, 0.3333, 0.3822], ["N", 0.6667, 0.6667, 0.3822], ["N", 0.8333, 1.0, 0.3822], ["N", 0.6667, 0.1667, 0.3822], ["N", 0.8333, 0.5, 0.3822], ["N", 0.0, 0.8333, 0.3822], ["N", 1.0, 0.3333, 0.3822], ["H", 0.3333, 1.0, 0.3593], ["H", 0.1667, 0.1667, 0.3593], ["H", 0.3333, 0.5, 0.3593], ["H", 0.5, 0.8333, 0.3593], ["H", 0.6667, 0.6667, 0.3593], ["H", 0.6667, 0.1667, 0.3593], ["H", 0.8333, 0.5, 0.3593], ["H", 0.0, 0.8333, 0.3593], ["H", 1.0, 0.3333, 0.3593], ["Ga", 0.9991, 0.4964, 0.9984], ["Ga", 0.1699, 0.8324, 0.0], ["Ga", 0.0058, 0.0023, 0.0011], ["Ga", 0.1709, 0.3323, 0.0021], ["Ga", 0.3391, 0.6679, 0.0014], ["Ga", 0.3354, 0.1644, 0.9986], ["Ga", 0.5016, 0.5008, 0.0002], ["Ga", 0.6753, 0.8316, 0.004], ["Ga", 0.5029, 0.0004, 0.0018], ["Ga", 0.6673, 0.3346, 0.0002], ["Ga", 0.8408, 0.6671, 0.9984], ["Ga", 0.8325, 0.1659, 0.9991], ["N", 0.1673, 0.6635, 0.0133], ["N", 0.3344, 0.9985, 0.0146], ["N", 0.1718, 0.1659, 0.015], ["N", 0.3361, 0.501, 0.0156], ["N", 0.5065, 0.8344, 0.0154], ["N", 0.4991, 0.3314, 0.0139], ["N", 0.673, 0.6626, 0.0149], ["N", 0.8395, 0.0044, 0.0149], ["N", 0.6676, 0.1683, 0.0148], ["N", 0.8362, 0.5005, 0.014], ["N", 0.0043, 0.8338, 0.0143], ["N", 0.0014, 0.3325, 0.0136], ["Ga", 0.166, 0.6658, 0.0578], ["Ga", 0.3331, 0.0002, 0.0583], ["Ga", 0.1679, 0.1665, 0.0585], ["Ga", 0.3341, 0.5003, 0.0588], ["Ga", 0.5004, 0.8334, 0.0589], ["Ga", 0.4995, 0.3328, 0.0578], ["Ga", 0.6677, 0.6652, 0.0585], ["Ga", 0.835, 0.0019, 0.0586], ["Ga", 0.667, 0.1671, 0.0583], ["Ga", 0.8336, 0.5003, 0.0578], ["Ga", 0.0003, 0.833, 0.0581], ["Ga", 0.9998, 0.3335, 0.0578], ["N", 0.0, 0.5, 0.0727], ["N", 0.1667, 0.8333, 0.0727], ["N", 0.0, 0.0, 0.0727], ["N", 0.1667, 0.3333, 0.0727], ["N", 0.3333, 0.6667, 0.0727], ["N", 0.3333, 0.1667, 0.0727], ["N", 0.5, 0.5, 0.0727], ["N", 0.6667, 0.8333, 0.0727], ["N", 0.5, 0.0, 0.0727], ["N", 0.6667, 0.3333, 0.0727], ["N", 0.8333, 0.6667, 0.0727], ["N", 0.8333, 0.1667, 0.0727], ["Ga", 0.0, 0.5, 0.1166], ["Ga", 0.1667, 0.8333, 0.1166], ["Ga", 0.0, 0.0, 0.1166], ["Ga", 0.1667, 0.3333, 0.1166], ["Ga", 0.3333, 0.6667, 0.1166], ["Ga", 0.3333, 0.1667, 0.1166], ["Ga", 0.5, 0.5, 0.1166], ["Ga", 0.6667, 0.8333, 0.1166], ["Ga", 0.5, 0.0, 0.1166], ["Ga", 0.6667, 0.3333, 0.1166], ["Ga", 0.8333, 0.6667, 0.1166], ["Ga", 0.8333, 0.1667, 0.1166], ["N", 0.1667, 0.6667, 0.1309], ["N", 0.3333, 1.0, 0.1309], ["N", 0.1667, 0.1667, 0.1309], ["N", 0.3333, 0.5, 0.1309], ["N", 0.5, 0.8333, 0.1309], ["N", 0.5, 0.3333, 0.1309], ["N", 0.6667, 0.6667, 0.1309], ["N", 0.8333, 1.0, 0.1309], ["N", 0.6667, 0.1667, 0.1309], ["N", 0.8333, 0.5, 0.1309], ["N", 0.0, 0.8333, 0.1309], ["N", 1.0, 0.3333, 0.1309], ["Ga", 0.1667, 0.6667, 0.1749], ["Ga", 0.3333, 1.0, 0.1749], ["Ga", 0.1667, 0.1667, 0.1749], ["Ga", 0.3333, 0.5, 0.1749], ["Ga", 0.5, 0.8333, 0.1749], ["Ga", 0.5, 0.3333, 0.1749], ["Ga", 0.6667, 0.6667, 0.1749], ["Ga", 0.8333, 1.0, 0.1749], ["Ga", 0.6667, 0.1667, 0.1749], ["Ga", 0.8333, 0.5, 0.1749], ["Ga", 0.0, 0.8333, 0.1749], ["Ga", 1.0, 0.3333, 0.1749], ["N", 0.0, 0.5, 0.1892], ["N", 0.1667, 0.8333, 0.1892], ["N", 0.0, 0.0, 0.1892], ["N", 0.1667, 0.3333, 0.1892], ["N", 0.3333, 0.6667, 0.1892], ["N", 0.3333, 0.1667, 0.1892], ["N", 0.5, 0.5, 0.1892], ["N", 0.6667, 0.8333, 0.1892], ["N", 0.5, 0.0, 0.1892], ["N", 0.6667, 0.3333, 0.1892], ["N", 0.8333, 0.6667, 0.1892], ["N", 0.8333, 0.1667, 0.1892], ["Ga", 0.0, 0.5, 0.2331], ["Ga", 0.1667, 0.8333, 0.2331], ["Ga", 0.0, 0.0, 0.2331], ["Ga", 0.1667, 0.3333, 0.2331], ["Ga", 0.3333, 0.6667, 0.2331], ["Ga", 0.3333, 0.1667, 0.2331], ["Ga", 0.5, 0.5, 0.2331], ["Ga", 0.6667, 0.8333, 0.2331], ["Ga", 0.5, 0.0, 0.2331], ["Ga", 0.6667, 0.3333, 0.2331], ["Ga", 0.8333, 0.6667, 0.2331], ["Ga", 0.8333, 0.1667, 0.2331], ["N", 0.1667, 0.6667, 0.2475], ["N", 0.3333, 1.0, 0.2475], ["N", 0.1667, 0.1667, 0.2475], ["N", 0.3333, 0.5, 0.2475], ["N", 0.5, 0.8333, 0.2475], ["N", 0.5, 0.3333, 0.2475], ["N", 0.6667, 0.6667, 0.2475], ["N", 0.8333, 1.0, 0.2475], ["N", 0.6667, 0.1667, 0.2475], ["N", 0.8333, 0.5, 0.2475], ["N", 0.0, 0.8333, 0.2475], ["N", 1.0, 0.3333, 0.2475], ["H", 0.3333, 1.0, 0.2704], ["H", 0.1667, 0.1667, 0.2704], ["H", 0.3333, 0.5, 0.2704], ["H", 0.5, 0.8333, 0.2704], ["H", 0.6667, 0.6667, 0.2704], ["H", 0.6667, 0.1667, 0.2704], ["H", 0.8333, 0.5, 0.2704], ["H", 0.0, 0.8333, 0.2704], ["H", 1.0, 0.3333, 0.2704], ["Zr", 0.3306, 0.9734, 0.9311], ["O", 0.8711, 0.2234, 0.895], ["O", 0.3785, 0.3597, 0.7242], ["O", 0.9659, 0.847, 0.7199], ["Zr", 0.1692, 0.1761, 0.9283], ["O", 0.4792, 0.4746, 0.6726], ["O", 0.5437, 0.6469, 0.7229], ["O", 0.682, 0.5156, 0.7806], ["Zr", 0.5445, 0.8407, 0.9384], ["Zr", 0.6837, 0.0153, 0.6972], ["Zr", 0.0962, 0.9345, 0.8736], ["O", 0.9929, 0.0326, 0.9043], ["O", 0.6498, 0.8123, 0.7887], ["Zr", 0.3297, 0.733, 0.8818], ["Zr", 0.0799, 0.8534, 0.7619], ["O", 0.8523, 0.1612, 0.7262], ["O", 0.539, 0.0133, 0.672], ["O", 0.1821, 0.5743, 0.9107], ["Zr", 0.9797, 0.3289, 0.6971], ["O", 0.1044, 0.0588, 0.7814], ["O", 0.397, 0.7232, 0.7979], ["O", 0.4955, 0.5019, 0.9593], ["O", 0.3201, 0.6486, 0.7385], ["O", 0.458, 0.9147, 0.907], ["Zr", 0.7419, 0.741, 0.7044], ["O", 0.7223, 0.9012, 0.9094], ["O", 0.5888, 0.0569, 0.7933], ["O", 0.1167, 0.3391, 0.8407], ["O", 0.6585, 0.3478, 0.6699], ["O", 0.9718, 0.0087, 0.8491], ["O", 0.9726, 0.4901, 0.9562], ["O", 0.1965, 0.8131, 0.8995], ["Zr", 0.1318, 0.0058, 0.6946], ["O", 0.0377, 0.6796, 0.7843], ["O", 0.671, 0.5949, 0.9068], ["O", 0.5044, 0.5352, 0.8196], ["O", 0.8327, 0.1732, 0.6695], ["O", 0.1621, 0.6086, 0.8514], ["O", 0.669, 0.3513, 0.9586], ["Zr", 0.916, 0.0446, 0.7548], ["O", 0.5316, 0.4044, 0.8653], ["Zr", 0.5704, 0.892, 0.8219], ["Zr", 0.0497, 0.4144, 0.8768], ["Zr", 0.7758, 0.236, 0.8124], ["O", 0.1363, 0.4115, 0.7281], ["O", 0.9184, 0.1466, 0.7925], ["O", 0.4872, 0.9767, 0.9605], ["Zr", 0.2002, 0.7432, 0.8153], ["O", 0.248, 0.0674, 0.9029], ["O", 0.3467, 0.648, 0.6723], ["O", 0.3249, 0.1544, 0.6719], ["Zr", 0.0952, 0.1624, 0.8197], ["O", 0.2831, 0.9037, 0.7818], ["O", 0.5299, 0.9504, 0.7348], ["Zr", 0.7393, 0.4222, 0.7498], ["O", 0.6599, 0.8076, 0.8502], ["O", 0.1561, 0.356, 0.6732], ["O", 0.1797, 0.8231, 0.9576], ["Zr", 0.3041, 0.4929, 0.9314], ["O", 0.9179, 0.4965, 0.8984], ["Zr", 0.5606, 0.4124, 0.9273], ["Zr", 0.8304, 0.035, 0.877], ["O", 0.3957, 0.8571, 0.8443], ["O", 0.6983, 0.8305, 0.9629], ["O", 0.1915, 0.3294, 0.9613], ["O", 0.3657, 0.3541, 0.9146], ["O", 0.4259, 0.2112, 0.7821], ["O", 0.0054, 0.0239, 0.6686], ["O", 0.6878, 0.8519, 0.6732], ["Zr", 0.8097, 0.3161, 0.9315], ["O", 0.1238, 0.846, 0.8387], ["O", 0.6307, 0.2957, 0.8287], ["O", 0.1376, 0.3285, 0.9055], ["O", 0.1128, 0.7279, 0.7298], ["O", 0.1479, 0.5315, 0.7942], ["O", 0.8351, 0.3581, 0.7774], ["Zr", 0.1129, 0.5612, 0.7519], ["O", 0.9278, 0.464, 0.7245], ["O", 0.0893, 0.1312, 0.7282], ["O", 0.6546, 0.3117, 0.9028], ["O", 0.7395, 0.8954, 0.7313], ["Zr", 0.5176, 0.7743, 0.7523], ["O", 0.1262, 0.833, 0.6725], ["Zr", 0.8614, 0.8534, 0.9332], ["O", 0.7316, 0.0721, 0.8429], ["Zr", 0.57, 0.6105, 0.8688], ["O", 0.3259, 0.1402, 0.9567], ["O", 0.7719, 0.5775, 0.7201], ["O", 0.2744, 0.3374, 0.7941], ["Zr", 0.4944, 0.311, 0.6925], ["O", 0.8899, 0.8246, 0.7779], ["Zr", 0.3335, 0.5148, 0.7021], ["Zr", 0.4511, 0.0578, 0.7604], ["O", 0.8068, 0.1759, 0.9587], ["O", 0.8816, 0.6963, 0.9568], ["Zr", 0.0297, 0.667, 0.9268], ["O", 0.3704, 0.6742, 0.9603], ["O", 0.2713, 0.0441, 0.7354], ["O", 0.764, 0.6206, 0.8451], ["O", 0.8805, 0.378, 0.8459], ["Zr", 0.7312, 0.6842, 0.8037], ["Zr", 0.2946, 0.5128, 0.8178], ["Zr", 0.2708, 0.2206, 0.7558], ["O", 0.9556, 0.7826, 0.9025], ["Zr", 0.7403, 0.4342, 0.864], ["O", 0.9924, 0.5017, 0.6705], ["Zr", 0.4528, 0.3183, 0.8229], ["Zr", 0.9669, 0.6453, 0.6961], ["O", 0.2676, 0.1737, 0.8398], ["O", 0.0148, 0.0091, 0.9592], ["O", 0.3695, 0.578, 0.8601], ["O", 0.5735, 0.2514, 0.7314], ["O", 0.834, 0.6891, 0.6693], ["O", 0.4655, 0.6755, 0.9079]]}, "structure_after_r2scan": {"lattice_angstrom": [[9.567, 5.524, 0.0], [-9.567, 5.524, 0.0], [0.0, 0.0, 44.558]], "sites_fractional": [["Ga", 0.9977, 0.4997, 0.6282], ["Ga", 0.1588, 0.8312, 0.6311], ["Ga", 0.9953, 0.0014, 0.6279], ["Ga", 0.1634, 0.3348, 0.6308], ["Ga", 0.3329, 0.6653, 0.6316], ["Ga", 0.3279, 0.1634, 0.6289], ["Ga", 0.4933, 0.4961, 0.6306], ["Ga", 0.6638, 0.8335, 0.6304], ["Ga", 0.4998, 0.0007, 0.6309], ["Ga", 0.6652, 0.3346, 0.6292], ["Ga", 0.8295, 0.6698, 0.628], ["Ga", 0.8283, 0.166, 0.6274], ["N", 0.1665, 0.6685, 0.6165], ["N", 0.3293, 0.9961, 0.6167], ["N", 0.165, 0.1697, 0.6152], ["N", 0.3299, 0.4985, 0.6154], ["N", 0.4976, 0.8326, 0.6161], ["N", 0.4951, 0.331, 0.6153], ["N", 0.6594, 0.6648, 0.6159], ["N", 0.8278, 0.9986, 0.6145], ["N", 0.6628, 0.168, 0.6146], ["N", 0.8316, 0.5026, 0.615], ["N", 0.9972, 0.8348, 0.6143], ["N", 0.9974, 0.333, 0.6148], ["Ga", 0.1676, 0.6676, 0.5721], ["Ga", 0.333, 0.9991, 0.5721], ["Ga", 0.1669, 0.168, 0.5715], ["Ga", 0.3329, 0.4998, 0.5719], ["Ga", 0.4996, 0.8331, 0.5722], ["Ga", 0.4993, 0.3333, 0.5716], ["Ga", 0.6651, 0.6664, 0.5717], ["Ga", 0.8323, 0.9993, 0.5711], ["Ga", 0.6657, 0.1667, 0.5713], ["Ga", 0.8329, 0.5002, 0.5713], ["Ga", 0.0002, 0.8336, 0.5711], ["Ga", 0.0003, 0.3334, 0.5712], ["N", 0.0, 0.5, 0.557], ["N", 0.1667, 0.8333, 0.557], ["N", 0.0, 0.0, 0.557], ["N", 0.1667, 0.3333, 0.557], ["N", 0.3333, 0.6667, 0.557], ["N", 0.3333, 0.1667, 0.557], ["N", 0.5, 0.5, 0.557], ["N", 0.6667, 0.8333, 0.557], ["N", 0.5, 0.0, 0.557], ["N", 0.6667, 0.3333, 0.557], ["N", 0.8333, 0.6667, 0.557], ["N", 0.8333, 0.1667, 0.557], ["Ga", 0.0, 0.5, 0.5131], ["Ga", 0.1667, 0.8333, 0.5131], ["Ga", 0.0, 0.0, 0.5131], ["Ga", 0.1667, 0.3333, 0.5131], ["Ga", 0.3333, 0.6667, 0.5131], ["Ga", 0.3333, 0.1667, 0.5131], ["Ga", 0.5, 0.5, 0.5131], ["Ga", 0.6667, 0.8333, 0.5131], ["Ga", 0.5, 0.0, 0.5131], ["Ga", 0.6667, 0.3333, 0.5131], ["Ga", 0.8333, 0.6667, 0.5131], ["Ga", 0.8333, 0.1667, 0.5131], ["N", 0.1667, 0.6667, 0.4987], ["N", 0.3333, 1.0, 0.4987], ["N", 0.1667, 0.1667, 0.4987], ["N", 0.3333, 0.5, 0.4987], ["N", 0.5, 0.8333, 0.4987], ["N", 0.5, 0.3333, 0.4987], ["N", 0.6667, 0.6667, 0.4987], ["N", 0.8333, 1.0, 0.4987], ["N", 0.6667, 0.1667, 0.4987], ["N", 0.8333, 0.5, 0.4987], ["N", 0.0, 0.8333, 0.4987], ["N", 1.0, 0.3333, 0.4987], ["Ga", 0.1667, 0.6667, 0.4548], ["Ga", 0.3333, 1.0, 0.4548], ["Ga", 0.1667, 0.1667, 0.4548], ["Ga", 0.3333, 0.5, 0.4548], ["Ga", 0.5, 0.8333, 0.4548], ["Ga", 0.5, 0.3333, 0.4548], ["Ga", 0.6667, 0.6667, 0.4548], ["Ga", 0.8333, 1.0, 0.4548], ["Ga", 0.6667, 0.1667, 0.4548], ["Ga", 0.8333, 0.5, 0.4548], ["Ga", 0.0, 0.8333, 0.4548], ["Ga", 1.0, 0.3333, 0.4548], ["N", 0.0, 0.5, 0.4405], ["N", 0.1667, 0.8333, 0.4405], ["N", 0.0, 0.0, 0.4405], ["N", 0.1667, 0.3333, 0.4405], ["N", 0.3333, 0.6667, 0.4405], ["N", 0.3333, 0.1667, 0.4405], ["N", 0.5, 0.5, 0.4405], ["N", 0.6667, 0.8333, 0.4405], ["N", 0.5, 0.0, 0.4405], ["N", 0.6667, 0.3333, 0.4405], ["N", 0.8333, 0.6667, 0.4405], ["N", 0.8333, 0.1667, 0.4405], ["Ga", 0.0, 0.5, 0.3965], ["Ga", 0.1667, 0.8333, 0.3965], ["Ga", 0.0, 0.0, 0.3965], ["Ga", 0.1667, 0.3333, 0.3965], ["Ga", 0.3333, 0.6667, 0.3965], ["Ga", 0.3333, 0.1667, 0.3965], ["Ga", 0.5, 0.5, 0.3965], ["Ga", 0.6667, 0.8333, 0.3965], ["Ga", 0.5, 0.0, 0.3965], ["Ga", 0.6667, 0.3333, 0.3965], ["Ga", 0.8333, 0.6667, 0.3965], ["Ga", 0.8333, 0.1667, 0.3965], ["N", 0.1667, 0.6667, 0.3822], ["N", 0.3333, 1.0, 0.3822], ["N", 0.1667, 0.1667, 0.3822], ["N", 0.3333, 0.5, 0.3822], ["N", 0.5, 0.8333, 0.3822], ["N", 0.5, 0.3333, 0.3822], ["N", 0.6667, 0.6667, 0.3822], ["N", 0.8333, 1.0, 0.3822], ["N", 0.6667, 0.1667, 0.3822], ["N", 0.8333, 0.5, 0.3822], ["N", 0.0, 0.8333, 0.3822], ["N", 1.0, 0.3333, 0.3822], ["H", 0.3333, 1.0, 0.3593], ["H", 0.1667, 0.1667, 0.3593], ["H", 0.3333, 0.5, 0.3593], ["H", 0.5, 0.8333, 0.3593], ["H", 0.6667, 0.6667, 0.3593], ["H", 0.6667, 0.1667, 0.3593], ["H", 0.8333, 0.5, 0.3593], ["H", 0.0, 0.8333, 0.3593], ["H", 1.0, 0.3333, 0.3593], ["Ga", 0.9986, 0.4973, 0.9982], ["Ga", 0.1694, 0.8323, 0.9991], ["Ga", 0.0065, 0.0028, 0.0008], ["Ga", 0.1709, 0.3326, 0.0019], ["Ga", 0.3388, 0.6674, 0.0009], ["Ga", 0.3377, 0.1658, 0.9979], ["Ga", 0.5016, 0.5005, 0.0002], ["Ga", 0.6754, 0.8325, 0.0033], ["Ga", 0.503, 0.9999, 0.0008], ["Ga", 0.6679, 0.3348, 0.0013], ["Ga", 0.8402, 0.6675, 0.998], ["Ga", 0.8332, 0.1663, 0.9993], ["N", 0.1679, 0.6644, 0.013], ["N", 0.3346, 0.9986, 0.0138], ["N", 0.1732, 0.1665, 0.0146], ["N", 0.3362, 0.5011, 0.0154], ["N", 0.5063, 0.8341, 0.015], ["N", 0.4995, 0.3317, 0.0143], ["N", 0.6729, 0.6636, 0.0146], ["N", 0.8402, 0.0042, 0.0148], ["N", 0.6674, 0.1671, 0.0148], ["N", 0.8368, 0.5019, 0.0142], ["N", 0.0045, 0.834, 0.014], ["N", 0.0019, 0.3335, 0.0136], ["Ga", 0.1663, 0.6661, 0.0576], ["Ga", 0.3331, 0.0002, 0.0578], ["Ga", 0.1681, 0.1665, 0.0582], ["Ga", 0.334, 0.5003, 0.0586], ["Ga", 0.5006, 0.8336, 0.0586], ["Ga", 0.4992, 0.3326, 0.058], ["Ga", 0.6678, 0.6653, 0.0583], ["Ga", 0.8349, 0.0016, 0.0585], ["Ga", 0.6667, 0.1667, 0.0583], ["Ga", 0.8341, 0.5009, 0.0579], ["Ga", 0.0004, 0.833, 0.0579], ["Ga", 0.9999, 0.3337, 0.0577], ["N", 0.0, 0.5, 0.0727], ["N", 0.1667, 0.8333, 0.0727], ["N", 0.0, 0.0, 0.0727], ["N", 0.1667, 0.3333, 0.0727], ["N", 0.3333, 0.6667, 0.0727], ["N", 0.3333, 0.1667, 0.0727], ["N", 0.5, 0.5, 0.0727], ["N", 0.6667, 0.8333, 0.0727], ["N", 0.5, 0.0, 0.0727], ["N", 0.6667, 0.3333, 0.0727], ["N", 0.8333, 0.6667, 0.0727], ["N", 0.8333, 0.1667, 0.0727], ["Ga", 0.0, 0.5, 0.1166], ["Ga", 0.1667, 0.8333, 0.1166], ["Ga", 0.0, 0.0, 0.1166], ["Ga", 0.1667, 0.3333, 0.1166], ["Ga", 0.3333, 0.6667, 0.1166], ["Ga", 0.3333, 0.1667, 0.1166], ["Ga", 0.5, 0.5, 0.1166], ["Ga", 0.6667, 0.8333, 0.1166], ["Ga", 0.5, 0.0, 0.1166], ["Ga", 0.6667, 0.3333, 0.1166], ["Ga", 0.8333, 0.6667, 0.1166], ["Ga", 0.8333, 0.1667, 0.1166], ["N", 0.1667, 0.6667, 0.1309], ["N", 0.3333, 1.0, 0.1309], ["N", 0.1667, 0.1667, 0.1309], ["N", 0.3333, 0.5, 0.1309], ["N", 0.5, 0.8333, 0.1309], ["N", 0.5, 0.3333, 0.1309], ["N", 0.6667, 0.6667, 0.1309], ["N", 0.8333, 1.0, 0.1309], ["N", 0.6667, 0.1667, 0.1309], ["N", 0.8333, 0.5, 0.1309], ["N", 0.0, 0.8333, 0.1309], ["N", 1.0, 0.3333, 0.1309], ["Ga", 0.1667, 0.6667, 0.1749], ["Ga", 0.3333, 1.0, 0.1749], ["Ga", 0.1667, 0.1667, 0.1749], ["Ga", 0.3333, 0.5, 0.1749], ["Ga", 0.5, 0.8333, 0.1749], ["Ga", 0.5, 0.3333, 0.1749], ["Ga", 0.6667, 0.6667, 0.1749], ["Ga", 0.8333, 1.0, 0.1749], ["Ga", 0.6667, 0.1667, 0.1749], ["Ga", 0.8333, 0.5, 0.1749], ["Ga", 0.0, 0.8333, 0.1749], ["Ga", 1.0, 0.3333, 0.1749], ["N", 0.0, 0.5, 0.1892], ["N", 0.1667, 0.8333, 0.1892], ["N", 0.0, 0.0, 0.1892], ["N", 0.1667, 0.3333, 0.1892], ["N", 0.3333, 0.6667, 0.1892], ["N", 0.3333, 0.1667, 0.1892], ["N", 0.5, 0.5, 0.1892], ["N", 0.6667, 0.8333, 0.1892], ["N", 0.5, 0.0, 0.1892], ["N", 0.6667, 0.3333, 0.1892], ["N", 0.8333, 0.6667, 0.1892], ["N", 0.8333, 0.1667, 0.1892], ["Ga", 0.0, 0.5, 0.2331], ["Ga", 0.1667, 0.8333, 0.2331], ["Ga", 0.0, 0.0, 0.2331], ["Ga", 0.1667, 0.3333, 0.2331], ["Ga", 0.3333, 0.6667, 0.2331], ["Ga", 0.3333, 0.1667, 0.2331], ["Ga", 0.5, 0.5, 0.2331], ["Ga", 0.6667, 0.8333, 0.2331], ["Ga", 0.5, 0.0, 0.2331], ["Ga", 0.6667, 0.3333, 0.2331], ["Ga", 0.8333, 0.6667, 0.2331], ["Ga", 0.8333, 0.1667, 0.2331], ["N", 0.1667, 0.6667, 0.2475], ["N", 0.3333, 1.0, 0.2475], ["N", 0.1667, 0.1667, 0.2475], ["N", 0.3333, 0.5, 0.2475], ["N", 0.5, 0.8333, 0.2475], ["N", 0.5, 0.3333, 0.2475], ["N", 0.6667, 0.6667, 0.2475], ["N", 0.8333, 1.0, 0.2475], ["N", 0.6667, 0.1667, 0.2475], ["N", 0.8333, 0.5, 0.2475], ["N", 0.0, 0.8333, 0.2475], ["N", 1.0, 0.3333, 0.2475], ["H", 0.3333, 1.0, 0.2704], ["H", 0.1667, 0.1667, 0.2704], ["H", 0.3333, 0.5, 0.2704], ["H", 0.5, 0.8333, 0.2704], ["H", 0.6667, 0.6667, 0.2704], ["H", 0.6667, 0.1667, 0.2704], ["H", 0.8333, 0.5, 0.2704], ["H", 0.0, 0.8333, 0.2704], ["H", 1.0, 0.3333, 0.2704], ["Zr", 0.3299, 0.9699, 0.9297], ["O", 0.861, 0.2171, 0.8955], ["O", 0.3705, 0.3529, 0.7243], ["O", 0.952, 0.8523, 0.7224], ["Zr", 0.1659, 0.1756, 0.9276], ["O", 0.4742, 0.4699, 0.6723], ["O", 0.5346, 0.6396, 0.7224], ["O", 0.661, 0.4977, 0.7805], ["Zr", 0.5414, 0.834, 0.9374], ["Zr", 0.6737, 0.0078, 0.6965], ["Zr", 0.1001, 0.9376, 0.8704], ["O", 0.9918, 0.0339, 0.9037], ["O", 0.6363, 0.7933, 0.7872], ["Zr", 0.3202, 0.722, 0.8813], ["Zr", 0.0626, 0.8369, 0.7632], ["O", 0.8477, 0.1536, 0.725], ["O", 0.5318, 0.0079, 0.6711], ["O", 0.1711, 0.5687, 0.9102], ["Zr", 0.9751, 0.322, 0.6964], ["O", 0.0866, 0.0401, 0.7787], ["O", 0.3822, 0.7007, 0.7983], ["O", 0.4933, 0.4941, 0.9595], ["O", 0.3108, 0.6453, 0.7371], ["O", 0.4524, 0.9045, 0.9061], ["Zr", 0.7341, 0.7333, 0.7045], ["O", 0.7181, 0.8914, 0.9077], ["O", 0.5723, 0.0331, 0.7931], ["O", 0.0907, 0.3116, 0.841], ["O", 0.6513, 0.3427, 0.6699], ["O", 0.9547, 0.9885, 0.8484], ["O", 0.9697, 0.4912, 0.9564], ["O", 0.1937, 0.8086, 0.8982], ["Zr", 0.1272, 0.9973, 0.6951], ["O", 0.0321, 0.6588, 0.7834], ["O", 0.6552, 0.5547, 0.9049], ["O", 0.4749, 0.4976, 0.821], ["O", 0.8258, 0.1672, 0.6689], ["O", 0.1504, 0.5912, 0.85], ["O", 0.6683, 0.347, 0.96], ["Zr", 0.9102, 0.0383, 0.7509], ["O", 0.5042, 0.367, 0.8659], ["Zr", 0.5598, 0.8687, 0.8213], ["Zr", 0.0372, 0.4051, 0.8763], ["Zr", 0.752, 0.215, 0.8135], ["O", 0.1312, 0.4054, 0.7269], ["O", 0.9036, 0.1253, 0.7905], ["O", 0.4869, 0.9728, 0.9596], ["Zr", 0.1916, 0.7259, 0.8144], ["O", 0.244, 0.0627, 0.9031], ["O", 0.3415, 0.643, 0.6719], ["O", 0.3193, 0.1492, 0.6719], ["Zr", 0.0663, 0.1384, 0.8176], ["O", 0.2706, 0.888, 0.7807], ["O", 0.5208, 0.9437, 0.7335], ["Zr", 0.7282, 0.413, 0.7507], ["O", 0.6326, 0.7606, 0.8462], ["O", 0.151, 0.3521, 0.6722], ["O", 0.1772, 0.8241, 0.9566], ["Zr", 0.2941, 0.489, 0.9306], ["O", 0.9048, 0.4868, 0.8987], ["Zr", 0.5417, 0.3855, 0.9295], ["Zr", 0.8316, 0.0372, 0.8781], ["O", 0.3869, 0.8405, 0.8438], ["O", 0.6983, 0.8327, 0.9621], ["O", 0.1881, 0.3281, 0.961], ["O", 0.3561, 0.3535, 0.9136], ["O", 0.4112, 0.1934, 0.7824], ["O", 0.0044, 0.0176, 0.6684], ["O", 0.6826, 0.8472, 0.6728], ["Zr", 0.8054, 0.3128, 0.9328], ["O", 0.116, 0.8294, 0.8379], ["O", 0.6073, 0.2663, 0.8299], ["O", 0.126, 0.3224, 0.9057], ["O", 0.0954, 0.7198, 0.7291], ["O", 0.1362, 0.5068, 0.7925], ["O", 0.808, 0.3315, 0.7778], ["Zr", 0.1063, 0.5538, 0.7512], ["O", 0.9185, 0.4524, 0.7246], ["O", 0.0892, 0.1339, 0.7262], ["O", 0.6382, 0.2852, 0.905], ["O", 0.7265, 0.8874, 0.7307], ["Zr", 0.5077, 0.7664, 0.7515], ["O", 0.1171, 0.8239, 0.6725], ["Zr", 0.8653, 0.8563, 0.9329], ["O", 0.7232, 0.0473, 0.8422], ["Zr", 0.5437, 0.5749, 0.8693], ["O", 0.3405, 0.1519, 0.9555], ["O", 0.7649, 0.5712, 0.7201], ["O", 0.2503, 0.3085, 0.7954], ["Zr", 0.4879, 0.3056, 0.693], ["O", 0.8791, 0.7887, 0.7828], ["Zr", 0.3268, 0.5088, 0.7017], ["Zr", 0.4391, 0.0444, 0.7603], ["O", 0.8111, 0.1741, 0.9589], ["O", 0.879, 0.6978, 0.9565], ["Zr", 0.0238, 0.6644, 0.9254], ["O", 0.3677, 0.67, 0.9598], ["O", 0.2647, 0.0373, 0.7347], ["O", 0.737, 0.585, 0.8455], ["O", 0.8611, 0.3595, 0.8465], ["Zr", 0.7081, 0.6623, 0.8058], ["Zr", 0.2743, 0.488, 0.8188], ["Zr", 0.2619, 0.2102, 0.7555], ["O", 0.9539, 0.7836, 0.902], ["Zr", 0.7177, 0.4093, 0.8661], ["O", 0.9857, 0.4947, 0.67], ["Zr", 0.4255, 0.2839, 0.8246], ["Zr", 0.955, 0.6311, 0.6956], ["O", 0.2353, 0.1314, 0.8404], ["O", 0.0183, 0.0102, 0.959], ["O", 0.3429, 0.548, 0.862], ["O", 0.5633, 0.2451, 0.7314], ["O", 0.8279, 0.6838, 0.6694], ["O", 0.4596, 0.6667, 0.9072]]}, "definitions": "The barrier for holes is the channel's valence edge less the insulator's, and that for electrons is the insulator's conduction edge less the channel's. By our own rule, the glass's valence edge passes over one filled level for every 20 anions, which in oxides usually puts it 0.2 to 0.7 eV under the highest, and with nitrogen can put it further. Its conduction edge passes over up to as many empty levels that are spread over fewer than ten atoms.", "run_times": ["r²SCAN and HSE06 on the channel's crystal (4 atoms): 11 s on 16 vCPUs (Intel Xeon).", "melt, quench and vibrations of the glass with PET-MAD, 6 runs (99 atoms): 888 to 1,535 s each on 4 vCPUs (AMD EPYC, Intel Xeon).", "r²SCAN relaxation of the glass in the DFT code, 6 runs (99 atoms): 70 to 394 s each on 16 vCPUs (AMD EPYC, Intel Xeon).", "levels of the glass in the DFT code, once with HSE06 and twice with dielectric-dependent PBE0, 6 runs (99 atoms): 195 to 486 s each on 16 vCPUs (AMD EPYC, Intel Xeon).", "melt and quench of the insulator on the channel with PET-MAD, 10 runs (282 atoms): 648 to 3,246 s each on 16 vCPUs (AMD EPYC, Intel Xeon).", "r²SCAN relaxation of the stack in the DFT code, 10 runs (372 atoms): 278 to 646 s each on 16 vCPUs (AMD EPYC, Intel Xeon)."]}